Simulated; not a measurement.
{"formula": "C12H16NiO2S8", "space_group": "P-1", "property": "relaxed structure and formation energy", "method": {"name": "r²SCAN+rVV10", "program": "dft", "known_error": "On molecular and organic crystals with hydrogen in our tests, none with a Hubbard U, it put 14 formation energies 0.1 eV per atom below their measured enthalpies, and made volumes 5% too small, on average. Its competing phases and elements may have used any of our builds. Put on one zero, their energies agreed within 0.13 meV per atom in nine of ten, but about one magnetic run in fifty ended in another state."}, "notes": ["The hull is built from a list of measured and predicted phases of these elements, in the same method. Most of those were relaxed by a learned potential and then loosely by DFT, which in a few left the potential's cell as it was.", "In our tests the cohesive energies of 22 transition metals missed by 0.4 eV per atom on average, and a compound carries its elements' errors in proportion.", "The formation energy leaves out zero-point energy, which matters with so much hydrogen.", "The cohesive energy is relative to free atoms, and not to free molecules.", "An organic compound can lie far above the hull and still keep, since its bonds change only over high barriers.", "The groups are judged by their atoms' distances, and leave out bonds to metals.", "A label such as H1 counts that element's sites, in the structure's order.", "Our list of phases has no other structure of this formula, so none was compared."], "caution": "Some of these results are doubtful; see the notes after them.", "values": {"formation_energy_eV_per_atom": -0.096, "energy_above_hull_meV_per_atom": 202, "cohesive_energy_eV_per_atom": 4.33, "band_gap_eV": 0.66, "gap_is_direct": true, "least_direct_gap_eV": 0.66, "density_g_per_cm3": 1.81, "volume_Å3_per_atom": 11.95, "magnetic_order": "none", "covalent_groups_of_non_metals_per_formula_unit": {"C6H8OS4": 2}, "dimensions_of_bonding": 0, "is_polar": false, "nearest_neighbours_Å": {"H–C": 1.09, "C–C": 1.39, "C–O": 1.41, "C–S": 1.7, "Ni–S": 2.12}, "neighbours": {"Ni": "4 S at 2.12 Å [NiS₄ square]", "H1, H2, H3, H4, H5, H6, H7 and H8": "1 C at 1.09 to 1.10 Å", "C1 and C2": "1 C at 1.39 Å and 2 S at 1.70 to 1.76 Å", "C3 and C5": "2 H at 1.09 Å (108 to 109° apart), 1 C at 1.51 to 1.52 Å and 1 S at 1.83 Å (C–C–S 112 to 113°)", "C4 and C6": "2 H at 1.10 Å (107 to 108° apart), 1 O at 1.41 Å and 1 C at 1.51 to 1.52 Å (O–C–C 109 to 110°)", "O": "2 C at 1.41 Å (116° apart)", "S1 and S3": "1 C at 1.70 Å and 1 Ni at 2.12 Å (C–S–Ni 106°)", "S2 and S4": "2 C at 1.75 to 1.83 Å (100 to 101° apart)"}, "lowest_mixture_of_other_formulas": [{"formula": "CH4", "space_group": "I-43m", "share_of_atoms": 0.385, "formation_energy_eV_per_atom": -0.258, "structure_is_from": "the Materials Project"}, {"formula": "C", "share_of_atoms": 0.231}, {"formula": "H2O", "space_group": "R-3", "share_of_atoms": 0.154, "formation_energy_eV_per_atom": -1.067, "structure_is_from": "the Materials Project"}, {"formula": "S", "share_of_atoms": 0.154}, {"formula": "NiS2", "space_group": "Pa-3", "share_of_atoms": 0.077, "formation_energy_eV_per_atom": -0.46, "structure_is_from": "the Materials Project"}], "energy_above_that_mixture_meV_per_atom": 202}, "measured": ["Measured at 150 K: a = 7.682 Å, b = 8.120 Å, c = 8.785 Å, α = 97.48°, β = 114.05° and γ = 99.40° (Famengo et al., Dalton Transactions, 2011; COD 7018029). The relaxed volume is 3.2% smaller. In the measured cell, the relaxed fractional coordinates put every atom but H within 0.05 Å of its measured place, and every H within 0.17 Å. A measured place of H is often rough, above all where it was found with X-rays, which hardly see H and put it too near the atom that it is bonded to.", "Measured: volume 12.35 Å³/atom (150 K, diffraction)."], "structure": {"cell": {"a": 7.586, "b": 7.965, "c": 8.769, "alpha": 97.57, "beta": 113.76, "gamma": 99.7}, "sites": [["Ni", "1a", 0, 0, 0], ["H", "2i", 0.2033, 0.206, 0.5185], ["H", "2i", 0.2399, 0.9162, 0.5548], ["H", "2i", 0.253, 0.7587, 0.6816], ["H", "2i", 0.3419, 0.4013, 0.802], ["H", "2i", 0.3659, 0.3973, 0.5258], ["H", "2i", 0.4108, 0.083, 0.2844], ["H", "2i", 0.43, 0.2102, 0.8223], ["H", "2i", 0.4613, 0.3131, 0.3494], ["C", "2i", 0.0959, 0.735, 0.2249], ["C", "2i", 0.1752, 0.6942, 0.1105], ["C", "2i", 0.2799, 0.7931, 0.5749], ["C", "2i", 0.3603, 0.2791, 0.5769], ["C", "2i", 0.4339, 0.3259, 0.7684], ["C", "2i", 0.4949, 0.8038, 0.6102], ["O", "2i", 0.4784, 0.1772, 0.5378], ["S", "2i", 0.0202, 0.0984, 0.7931], ["S", "2i", 0.1079, 0.6228, 0.3868], ["S", "2i", 0.1456, 0.8079, 0.9543], ["S", "2i", 0.313, 0.5358, 0.1198]], "relaxed_in": "r²SCAN+rVV10", "before_relaxation": {"source": "a measured one from the Crystallography Open Database", "space_group": "P-1", "cell": {"a": 7.682, "b": 8.12, "c": 8.785, "alpha": 97.48, "beta": 114.05, "gamma": 99.4}, "sites": [["Ni", "1a", 0, 0, 0], ["H", "2i", 0.2234, 0.2151, 0.5272], ["H", "2i", 0.2562, 0.9054, 0.5566], ["H", "2i", 0.2657, 0.7706, 0.6758], ["H", "2i", 0.3507, 0.3882, 0.7997], ["H", "2i", 0.368, 0.3862, 0.5352], ["H", "2i", 0.417, 0.1026, 0.2949], ["H", "2i", 0.4339, 0.2199, 0.8143], ["H", "2i", 0.4704, 0.3066, 0.3579], ["C", "2i", 0.096, 0.7377, 0.2236], ["C", "2i", 0.1752, 0.6985, 0.1109], ["C", "2i", 0.2841, 0.7928, 0.5745], ["C", "2i", 0.3619, 0.2809, 0.5801], ["C", "2i", 0.4383, 0.3265, 0.7713], ["C", "2i", 0.4949, 0.7999, 0.6093], ["O", "2i", 0.4797, 0.1806, 0.5394], ["S", "2i", 0.0212, 0.0994, 0.7937], ["S", "2i", 0.1091, 0.627, 0.3872], ["S", "2i", 0.1472, 0.8114, 0.9546], ["S", "2i", 0.3106, 0.5405, 0.1192]]}}, "notes_on_the_results": {"notes": ["DFT reaches this structure both by itself and after a learned potential has taken the relaxation's first steps. No distortion of lower symmetry was looked for, except any that an order of spins or orbitals brings, so the crystal may be unstable against one.", "With a gap as narrow as this crystal's, r²SCAN+rVV10 can put the wrong valley lowest, as it does in Ge.", "The strongest bonds, judged by their lengths, form separate NiH₁₆C₁₂O₂S₈ groups, and the shortest contact between those is H–H at 2.32 Å. Between atoms other than H it is O–O at 2.92 Å.", "The formation energy is relative to ferromagnetic fcc Ni, H₂ molecules, graphite, O₂ molecules and orthorhombic S₈.", "The relaxed crystal is itself among the listed phases, and the Materials Project or the COD lists a sample in its space group.", "No lower state came from starting with parallel spins.", "The band gap is direct, at Γ.", "In our tests on crystals of molecules, so narrow a gap in r²SCAN+rVV10 was typically 40 to 50% narrower than HSE06's."]}, "run_times": {"relaxation_and_ground_state": ["The learned potential PET-OMat, first guess at the structure, which DFT may not use (39 atoms): 34 s on 4 vCPUs (AMD EPYC).", "r²SCAN+rVV10 single point, 7 runs (39 atoms): from 8 s (36 k-points, light settings) to 30 s (100 k-points, spin-polarised) on 16 vCPUs (AMD EPYC), summing to 1.8 min.", "r²SCAN+rVV10 relaxation, 4 runs (39 atoms): from 10 s (48 k-points, 2 steps) to 49 s (48 k-points, 14 steps) on 16 vCPUs (AMD EPYC), summing to 94 s.", "r²SCAN+rVV10 single point with band energies, 2 runs (39 atoms, 48 k-points): 12 s (bands at 16 k-points) and 21 s (bands at 189 k-points) on 16 vCPUs (AMD EPYC).", "Together these used 65 vCPU-minutes."]}}